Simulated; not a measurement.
{"series": "Responses to fields and strains: GaN with n Sb on cation sites, in a cell of 48 formula units, stress-free", "what_changes": "the number n", "about": "These values are gathered from the members' own records, and the series may have further members that aren't given here. A pair of members is compared in the methods that have both. The methods disagree on it if two put it in opposite orders, each by more than any stated margin, and it's otherwise too close to tell if one is within that margin. Signs are counted likewise. A percentage is null where the mean size is within the margin. Agreement between methods doesn't show that they're right.", "quantities": [{"quantity": "the wurtzite phase's static permittivity along c", "methods_and_checks": ["DFT, for one domain at 0 K, from structures that the learned potential PET-MAD proposed. Each functional has its own relaxations. Against measurements, the static permittivity of stress-free cells in r²SCAN+rVV10 had errors of +0 to +1% (2 values) in GaN."], "members": [{"member": "n = 0 (Ga48N48)", "r²SCAN+rVV10": 10.54, "r²SCAN": 10.63, "PBEsol": 11.19, "LDA": 10.7, "HSE06": 10.28}, {"member": "n = 2 (Ga46Sb2N48)", "r²SCAN+rVV10": 12.56, "r²SCAN": 12.68, "PBEsol": 14.19, "LDA": 13.35, "HSE06": 11.89}, {"member": "n = 4 (Ga44Sb4N48)", "note": "Its own record lists a doubt. In PBEsol the wurtzite phase's gap is under 0.6 eV, where a functional's error in the gap can weigh heavily on the responses.", "r²SCAN+rVV10": 13.76, "r²SCAN": 13.61, "PBEsol": 15.24, "LDA": 14.52, "HSE06": 12.69}, {"member": "n = 8 (Ga40Sb8N48)", "note": "Its own record lists a doubt. In r²SCAN+rVV10, r²SCAN, PBEsol and LDA the wurtzite phase's gap is under 0.6 eV, where a functional's error in the gap can weigh heavily on the responses.", "r²SCAN+rVV10": 19.18, "r²SCAN": 19.38, "PBEsol": 22.61, "LDA": 21.41, "HSE06": 16.81}, {"member": "n = 12 (Ga36Sb12N48)", "note": "Its own record lists a doubt. In PBEsol and LDA the wurtzite phase's gap is under 0.6 eV, where a functional's error in the gap can weigh heavily on the responses.", "r²SCAN+rVV10": 18.76, "r²SCAN": 18.38, "PBEsol": 21.13, "LDA": 20.25, "HSE06": 17.27}, {"member": "n = 16 (Ga32Sb16N48)", "r²SCAN+rVV10": 28.28, "r²SCAN": 24.08, "PBEsol": 28.42, "LDA": 27.74, "HSE06": 27.08}], "agreement": {"margin": 0.05, "all methods": {"on_each_member's_sign": {"agree": 6, "disagree": 0}, "on_each_pair's_order": {"agree": 14, "disagree": 1}}, "r²SCAN against r²SCAN+rVV10": {"on_each_member's_sign": {"agree": 6, "disagree": 0}, "on_each_pair's_order": {"agree": 15, "disagree": 0}, "mean_difference": -0.72, "mean_absolute_difference_as_percent_of_the_mean_size": 5.0, "mean_absolute_difference_in_changes_between_members_as_percent_of_their_mean_size": 20.9}, "PBEsol against r²SCAN+rVV10": {"on_each_member's_sign": {"agree": 6, "disagree": 0}, "on_each_pair's_order": {"agree": 15, "disagree": 0}, "mean_difference": 1.62, "mean_absolute_difference_as_percent_of_the_mean_size": 9.4, "mean_absolute_difference_in_changes_between_members_as_percent_of_their_mean_size": 19.2}, "LDA against r²SCAN+rVV10": {"on_each_member's_sign": {"agree": 6, "disagree": 0}, "on_each_pair's_order": {"agree": 15, "disagree": 0}, "mean_difference": 0.815, "mean_absolute_difference_as_percent_of_the_mean_size": 5.8, "mean_absolute_difference_in_changes_between_members_as_percent_of_their_mean_size": 15.7}, "HSE06 against r²SCAN+rVV10": {"on_each_member's_sign": {"agree": 6, "disagree": 0}, "on_each_pair's_order": {"agree": 14, "disagree": 1}, "mean_difference": -1.18, "mean_absolute_difference_as_percent_of_the_mean_size": 6.8, "mean_absolute_difference_in_changes_between_members_as_percent_of_their_mean_size": 11.6}}}, {"quantity": "the wurtzite phase's e33, in C/m²", "methods_and_checks": ["DFT, for one domain at 0 K, from structures that the learned potential PET-MAD proposed. Each functional has its own relaxations. This quantity wasn't checked against measurements in GaN."], "members": [{"member": "n = 0 (Ga48N48)", "r²SCAN+rVV10": 0.79, "r²SCAN": 0.73, "PBEsol": 0.75, "LDA": 0.81, "HSE06": 0.77}, {"member": "n = 2 (Ga46Sb2N48)", "r²SCAN+rVV10": 0.3, "r²SCAN": 0.21, "PBEsol": 0.1, "LDA": 0.25, "HSE06": 0.34}, {"member": "n = 4 (Ga44Sb4N48)", "note": "Its own record lists a doubt. In PBEsol the wurtzite phase's gap is under 0.6 eV, where a functional's error in the gap can weigh heavily on the responses.", "r²SCAN+rVV10": 0.16, "r²SCAN": 0.1, "PBEsol": 0.02, "LDA": 0.12, "HSE06": 0.21}, {"member": "n = 8 (Ga40Sb8N48)", "note": "Its own record lists a doubt. In r²SCAN+rVV10, r²SCAN, PBEsol and LDA the wurtzite phase's gap is under 0.6 eV, where a functional's error in the gap can weigh heavily on the responses.", "r²SCAN+rVV10": 0.19, "r²SCAN": 0.13, "PBEsol": 0.09, "LDA": 0.16, "HSE06": 0.23}, {"member": "n = 12 (Ga36Sb12N48)", "note": "Its own record lists a doubt. In PBEsol and LDA the wurtzite phase's gap is under 0.6 eV, where a functional's error in the gap can weigh heavily on the responses.", "r²SCAN+rVV10": -0.31, "r²SCAN": -0.31, "PBEsol": -0.45, "LDA": -0.36, "HSE06": -0.22}, {"member": "n = 16 (Ga32Sb16N48)", "r²SCAN+rVV10": -1.56, "r²SCAN": -0.96, "PBEsol": -0.92, "LDA": -0.68, "HSE06": -2.18}], "agreement": {"margin": 0.015, "all methods": {"on_each_member's_sign": {"agree": 6, "disagree": 0}, "on_each_pair's_order": {"agree": 14, "disagree": 0, "too_close_to_tell": 1}}, "r²SCAN against r²SCAN+rVV10": {"on_each_member's_sign": {"agree": 6, "disagree": 0}, "on_each_pair's_order": {"agree": 15, "disagree": 0}, "mean_difference": 0.055, "mean_absolute_difference_as_percent_of_the_mean_size": 26.3, "mean_absolute_difference_in_changes_between_members_as_percent_of_their_mean_size": 26.7}, "PBEsol against r²SCAN+rVV10": {"on_each_member's_sign": {"agree": 6, "disagree": 0}, "on_each_pair's_order": {"agree": 14, "disagree": 0, "too_close_to_tell": 1}, "mean_difference": 0.00333, "mean_absolute_difference_as_percent_of_the_mean_size": 38.1, "mean_absolute_difference_in_changes_between_members_as_percent_of_their_mean_size": 33.4}, "LDA against r²SCAN+rVV10": {"on_each_member's_sign": {"agree": 6, "disagree": 0}, "on_each_pair's_order": {"agree": 15, "disagree": 0}, "mean_difference": 0.122, "mean_absolute_difference_as_percent_of_the_mean_size": 32.3, "mean_absolute_difference_in_changes_between_members_as_percent_of_their_mean_size": 35.8}, "HSE06 against r²SCAN+rVV10": {"on_each_member's_sign": {"agree": 6, "disagree": 0}, "on_each_pair's_order": {"agree": 15, "disagree": 0}, "mean_difference": -0.07, "mean_absolute_difference_as_percent_of_the_mean_size": 26.0, "mean_absolute_difference_in_changes_between_members_as_percent_of_their_mean_size": 27.6}}}, {"quantity": "the wurtzite phase's d33 with its plane clamped, in pm/V", "methods_and_checks": ["DFT, for one domain at 0 K, from structures that the learned potential PET-MAD proposed. Each functional has its own relaxations. This quantity wasn't checked against measurements in GaN."], "members": [{"member": "n = 0 (Ga48N48)", "r²SCAN+rVV10": 1.96, "r²SCAN": 1.82, "PBEsol": 1.96, "LDA": 1.98, "HSE06": 1.92}, {"member": "n = 2 (Ga46Sb2N48)", "r²SCAN+rVV10": 0.8, "r²SCAN": 0.58, "PBEsol": 0.3, "LDA": 0.68, "HSE06": 0.93}, {"member": "n = 4 (Ga44Sb4N48)", "note": "Its own record lists a doubt. In PBEsol the wurtzite phase's gap is under 0.6 eV, where a functional's error in the gap can weigh heavily on the responses.", "r²SCAN+rVV10": 0.45, "r²SCAN": 0.29, "PBEsol": 0.05, "LDA": 0.32, "HSE06": 0.6}, {"member": "n = 8 (Ga40Sb8N48)", "note": "Its own record lists a doubt. In r²SCAN+rVV10, r²SCAN, PBEsol and LDA the wurtzite phase's gap is under 0.6 eV, where a functional's error in the gap can weigh heavily on the responses.", "r²SCAN+rVV10": 0.61, "r²SCAN": 0.41, "PBEsol": 0.33, "LDA": 0.52, "HSE06": 0.74}, {"member": "n = 12 (Ga36Sb12N48)", "note": "Its own record lists a doubt. In PBEsol and LDA the wurtzite phase's gap is under 0.6 eV, where a functional's error in the gap can weigh heavily on the responses.", "r²SCAN+rVV10": -1.08, "r²SCAN": -1.11, "PBEsol": -1.75, "LDA": -1.3, "HSE06": -0.76}, {"member": "n = 16 (Ga32Sb16N48)", "r²SCAN+rVV10": -10.82, "r²SCAN": -5.57, "PBEsol": -5.74, "LDA": -4.1, "HSE06": -18.81}], "agreement": {"margin": 0.05, "all methods": {"on_each_member's_sign": {"agree": 5, "disagree": 0, "too_close_to_tell": 1}, "on_each_pair's_order": {"agree": 14, "disagree": 0, "too_close_to_tell": 1}}, "r²SCAN against r²SCAN+rVV10": {"on_each_member's_sign": {"agree": 6, "disagree": 0}, "on_each_pair's_order": {"agree": 15, "disagree": 0}, "mean_difference": 0.75, "mean_absolute_difference_as_percent_of_the_mean_size": 38.2, "mean_absolute_difference_in_changes_between_members_as_percent_of_their_mean_size": 40.0}, "PBEsol against r²SCAN+rVV10": {"on_each_member's_sign": {"agree": 5, "disagree": 0, "too_close_to_tell": 1}, "on_each_pair's_order": {"agree": 14, "disagree": 0, "too_close_to_tell": 1}, "mean_difference": 0.538, "mean_absolute_difference_as_percent_of_the_mean_size": 44.1, "mean_absolute_difference_in_changes_between_members_as_percent_of_their_mean_size": 43.6}, "LDA against r²SCAN+rVV10": {"on_each_member's_sign": {"agree": 6, "disagree": 0}, "on_each_pair's_order": {"agree": 15, "disagree": 0}, "mean_difference": 1.03, "mean_absolute_difference_as_percent_of_the_mean_size": 46.4, "mean_absolute_difference_in_changes_between_members_as_percent_of_their_mean_size": 50.5}, "HSE06 against r²SCAN+rVV10": {"on_each_member's_sign": {"agree": 6, "disagree": 0}, "on_each_pair's_order": {"agree": 15, "disagree": 0}, "mean_difference": -1.22, "mean_absolute_difference_as_percent_of_the_mean_size": 55.7, "mean_absolute_difference_in_changes_between_members_as_percent_of_their_mean_size": 60.4}}}, {"quantity": "the wurtzite phase's thickness coupling kt², in %", "methods_and_checks": ["DFT, for one domain at 0 K, from structures that the learned potential PET-MAD proposed. Each functional has its own relaxations. This quantity wasn't checked against measurements in GaN."], "members": [{"member": "n = 0 (Ga48N48)", "r²SCAN+rVV10": 1.6, "r²SCAN": 1.4, "PBEsol": 1.5, "LDA": 1.7, "HSE06": 1.6}, {"member": "n = 2 (Ga46Sb2N48)", "r²SCAN+rVV10": 0.2, "r²SCAN": 0.1, "PBEsol": 0.0, "LDA": 0.1, "HSE06": 0.3}, {"member": "n = 4 (Ga44Sb4N48)", "note": "Its own record lists a doubt. In PBEsol the wurtzite phase's gap is under 0.6 eV, where a functional's error in the gap can weigh heavily on the responses.", "r²SCAN+rVV10": 0.1, "r²SCAN": 0.0, "PBEsol": 0.0, "LDA": 0.0, "HSE06": 0.1}, {"member": "n = 8 (Ga40Sb8N48)", "note": "Its own record lists a doubt. In r²SCAN+rVV10, r²SCAN, PBEsol and LDA the wurtzite phase's gap is under 0.6 eV, where a functional's error in the gap can weigh heavily on the responses.", "r²SCAN+rVV10": 0.1, "r²SCAN": 0.0, "PBEsol": 0.0, "LDA": 0.0, "HSE06": 0.1}, {"member": "n = 12 (Ga36Sb12N48)", "note": "Its own record lists a doubt. In PBEsol and LDA the wurtzite phase's gap is under 0.6 eV, where a functional's error in the gap can weigh heavily on the responses.", "r²SCAN+rVV10": 0.2, "r²SCAN": 0.2, "PBEsol": 0.4, "LDA": 0.3, "HSE06": 0.1}, {"member": "n = 16 (Ga32Sb16N48)", "r²SCAN+rVV10": 6.3, "r²SCAN": 2.5, "PBEsol": 2.1, "LDA": 1.1, "HSE06": 14.6}], "agreement": {"margin": 0.15, "all methods": {"on_each_member's_sign": {"agree": 2, "disagree": 0, "too_close_to_tell": 4}, "on_each_pair's_order": {"agree": 8, "disagree": 2, "too_close_to_tell": 5}}, "r²SCAN against r²SCAN+rVV10": {"on_each_member's_sign": {"agree": 3, "disagree": 0, "too_close_to_tell": 3}, "on_each_pair's_order": {"agree": 9, "disagree": 0, "too_close_to_tell": 6}, "mean_difference": -0.717, "mean_absolute_difference_as_percent_of_the_mean_size": 50.6, "mean_absolute_difference_in_changes_between_members_as_percent_of_their_mean_size": 54.4}, "PBEsol against r²SCAN+rVV10": {"on_each_member's_sign": {"agree": 3, "disagree": 0, "too_close_to_tell": 3}, "on_each_pair's_order": {"agree": 9, "disagree": 0, "too_close_to_tell": 6}, "mean_difference": -0.75, "mean_absolute_difference_as_percent_of_the_mean_size": 57.6, "mean_absolute_difference_in_changes_between_members_as_percent_of_their_mean_size": 62.8}, "LDA against r²SCAN+rVV10": {"on_each_member's_sign": {"agree": 3, "disagree": 0, "too_close_to_tell": 3}, "on_each_pair's_order": {"agree": 8, "disagree": 1, "too_close_to_tell": 6}, "mean_difference": -0.883, "mean_absolute_difference_as_percent_of_the_mean_size": 67.1, "mean_absolute_difference_in_changes_between_members_as_percent_of_their_mean_size": 76.3}, "HSE06 against r²SCAN+rVV10": {"on_each_member's_sign": {"agree": 3, "disagree": 0, "too_close_to_tell": 3}, "on_each_pair's_order": {"agree": 9, "disagree": 0, "too_close_to_tell": 6}, "mean_difference": 1.38, "mean_absolute_difference_as_percent_of_the_mean_size": 100.0, "mean_absolute_difference_in_changes_between_members_as_percent_of_their_mean_size": 119.2}}}, {"quantity": "the wurtzite phase's C33, in GPa", "methods_and_checks": ["DFT, for one domain at 0 K, from structures that the learned potential PET-MAD proposed. Each functional has its own relaxations. Against measurements, the stiffness of stress-free cells in r²SCAN+rVV10 had errors of −2 to +5% (5 values) in GaN."], "members": [{"member": "n = 0 (Ga48N48)", "r²SCAN+rVV10": 404.0, "r²SCAN": 399.0, "PBEsol": 382.0, "LDA": 409.0, "HSE06": 401.0}, {"member": "n = 2 (Ga46Sb2N48)", "r²SCAN+rVV10": 370.0, "r²SCAN": 364.0, "PBEsol": 343.0, "LDA": 372.0, "HSE06": 370.0}, {"member": "n = 4 (Ga44Sb4N48)", "note": "Its own record lists a doubt. In PBEsol the wurtzite phase's gap is under 0.6 eV, where a functional's error in the gap can weigh heavily on the responses.", "r²SCAN+rVV10": 355.0, "r²SCAN": 349.0, "PBEsol": 331.0, "LDA": 356.0, "HSE06": 354.0}, {"member": "n = 8 (Ga40Sb8N48)", "note": "Its own record lists a doubt. In r²SCAN+rVV10, r²SCAN, PBEsol and LDA the wurtzite phase's gap is under 0.6 eV, where a functional's error in the gap can weigh heavily on the responses.", "r²SCAN+rVV10": 311.0, "r²SCAN": 305.0, "PBEsol": 287.0, "LDA": 309.0, "HSE06": 313.0}, {"member": "n = 12 (Ga36Sb12N48)", "note": "Its own record lists a doubt. In PBEsol and LDA the wurtzite phase's gap is under 0.6 eV, where a functional's error in the gap can weigh heavily on the responses.", "r²SCAN+rVV10": 283.0, "r²SCAN": 279.0, "PBEsol": 260.0, "LDA": 280.0, "HSE06": 287.0}, {"member": "n = 16 (Ga32Sb16N48)", "r²SCAN+rVV10": 145.0, "r²SCAN": 173.0, "PBEsol": 160.0, "LDA": 166.0, "HSE06": 116.0}], "agreement": {"margin": 1.5, "all methods": {"on_each_member's_sign": {"agree": 6, "disagree": 0}, "on_each_pair's_order": {"agree": 15, "disagree": 0}}, "r²SCAN against r²SCAN+rVV10": {"on_each_member's_sign": {"agree": 6, "disagree": 0}, "on_each_pair's_order": {"agree": 15, "disagree": 0}, "mean_difference": 0.167, "mean_absolute_difference_as_percent_of_the_mean_size": 2.9, "mean_absolute_difference_in_changes_between_members_as_percent_of_their_mean_size": 11.1}, "PBEsol against r²SCAN+rVV10": {"on_each_member's_sign": {"agree": 6, "disagree": 0}, "on_each_pair's_order": {"agree": 15, "disagree": 0}, "mean_difference": -17.5, "mean_absolute_difference_as_percent_of_the_mean_size": 7.2, "mean_absolute_difference_in_changes_between_members_as_percent_of_their_mean_size": 13.6}, "LDA against r²SCAN+rVV10": {"on_each_member's_sign": {"agree": 6, "disagree": 0}, "on_each_pair's_order": {"agree": 15, "disagree": 0}, "mean_difference": 4.0, "mean_absolute_difference_as_percent_of_the_mean_size": 1.8, "mean_absolute_difference_in_changes_between_members_as_percent_of_their_mean_size": 8.9}, "HSE06 against r²SCAN+rVV10": {"on_each_member's_sign": {"agree": 6, "disagree": 0}, "on_each_pair's_order": {"agree": 15, "disagree": 0}, "mean_difference": -4.5, "mean_absolute_difference_as_percent_of_the_mean_size": 2.1, "mean_absolute_difference_in_changes_between_members_as_percent_of_their_mean_size": 11.3}}}]}